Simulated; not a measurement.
{"formula": "Cs3RbTl2Br6", "space_group": "C2/m", "property": "band gap", "method": {"name": "HSE06, without phonons or spin–orbit coupling, but for the values that name the coupling", "program": "dft", "known_error": "In our tests on ten halides of Tl or Pb, HSE06 without spin–orbit coupling missed the measured gap by 0.3 eV on average, either way."}, "notes": ["HSE06's band edges were sought on its k-mesh, at points where the ground state's bands lie at or near their edges, and where its own levels pointed to a narrower gap. So a place that symmetry doesn't fix is usually taken from those bands, and is only rough.", "The change that spin–orbit coupling makes to the gap is from HSE06 made self-consistent with it.", "In our tests on five halides of Tl or Pb, HSE06's gap with the coupling was 0.4 to 1.0 eV narrower than the measured one.", "Coordinates of k are in the reciprocal axes of the conventional cell."], "values": {"band_gap_eV": 4.48, "gap_type": "indirect, but nearly direct", "valence_top_at": "near k = (0.16, 0.04, −0.22)", "conduction_bottom_at": "zone-boundary point k = (0, 0, 0.5)", "least_direct_gap_eV": 4.5, "least_direct_gap_at": "zone-boundary point k = (0, 0, 0.5)", "band_gap_with_spin_orbit_eV": 4.25, "least_direct_gap_with_spin_orbit_eV": 4.27}, "structure": {"cell": {"a": 8.493, "b": 14.714, "c": 8.515, "beta": 109.43}, "sites": [["Cs", "2a", 0, 0, 0], ["Cs", "4g", 0, 0.3339, 0], ["Rb", "2d", 0, 0.5, 0.5], ["Tl", "4h", 0, 0.1669, 0.5], ["Br", "4i", 0.238, 0, 0.7278], ["Br", "8j", 0.2452, 0.3311, 0.7286]], "relaxed_in": "r²SCAN+rVV10", "starting_structure": "a calculated one from the Alexandria database"}, "ground_state": {"method": "r²SCAN+rVV10", "program": "dft", "energy_above_hull_meV_per_atom": 40, "band_gap_eV": 3.94, "band_gap_with_spin_orbit_eV": 3.7, "magnetic_order": "none"}, "notes_on_the_results": {"notes": ["At their nearest, the two edges' k-points lie 0.29 Å⁻¹ apart."]}, "run_times": {"this_property": ["HSE06 single point with band energies, 2 runs (12 atoms): 19 s (8 k-points, bands at 3 k-points) and 29 s (18 k-points, bands at 6 k-points) on 16 vCPUs (Intel Xeon).", "HSE06+SOC single point with band energies (12 atoms, 8 k-points, bands at 3 k-points): 96 s on 16 vCPUs (Intel Xeon).", "Together these used 38 vCPU-minutes."]}}